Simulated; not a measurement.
{"formula": "MoTeO6", "space_group": "R-3", "property": "Seebeck coefficient against doping and temperature", "of": {"carriers": "holes"}, "method": {"name": "Boltzmann equation at a constant relaxation time, on r²SCAN's bands with spin–orbit coupling", "program": "The DFT code and BoltzTraP2 26.3.1", "known_error": "In our only tests with gaps over 1 eV in r²SCAN, on three oxides and TiCoSb, whose gaps reach 2.2 eV, it fell short of all 14 measured coefficients, typically by a third."}, "notes": ["BoltzTraP2 interpolated the bands from 388 k-points that symmetry leaves distinct, and misses further points near the edges by about 1 meV.", "Each mass is that of one parabolic band with as many holes and the same conductivity or Seebeck coefficient.", "The values without an axis are for grains of all orientations side by side.", "While one sign of carrier conducts, the coefficient depends on how the relaxation time changes with energy, and not on its length. The second set of values has scattering in proportion to the density of states, which in doped crystals missed measurements by more, nearly always falling short, and sometimes had the wrong sign.", "Doping only moves the Fermi level in the static crystal's bands, which is crude at 10²¹ per cm³. Phonon drag and polarons are left out, and whether the crystal can be so doped or so heated isn't calculated.", "The remaining notes are on the crystal's structure and ground state.", "The gap in r²SCAN is typically 20 to 30% too narrow, by our tests."], "caution": "Some of these results are doubtful; see the notes after them.", "values": {"net_doping_per_cm3": [1e+18, 1e+19, 1e+20, 1e+21], "seebeck_coefficient_microvolt_per_K": {"300 K": [745, 547, 348, 155], "600 K": [816, 617, 419, 223], "900 K": [860, 662, 464, 267]}, "seebeck_coefficient_with_scattering_by_density_of_states_microvolt_per_K": {"300 K": [720, 522, 324, 131], "600 K": [779, 581, 382, 185], "900 K": [814, 616, 417, 219]}, "seebeck_coefficient_by_axis_microvolt_per_K": {"a": {"300 K": [748, 549, 351, 156], "600 K": [816, 618, 420, 224], "900 K": [861, 663, 465, 268]}, "c": {"300 K": [742, 544, 346, 154], "600 K": [815, 616, 418, 223], "900 K": [858, 660, 462, 266]}}, "conductivity_over_relaxation_time_1e18_per_ohm_m_s": {"300 K": [0.0082, 0.082, 0.83, 8.7], "600 K": [0.0085, 0.085, 0.85, 8.6], "900 K": [0.0079, 0.079, 0.79, 7.8]}, "conductivity_over_relaxation_time_by_axis_1e18_per_ohm_m_s": {"a": {"300 K": [0.0068, 0.068, 0.68, 7.3], "600 K": [0.0071, 0.071, 0.71, 7.2], "900 K": [0.0067, 0.067, 0.67, 6.6]}, "c": {"300 K": [0.011, 0.11, 1.1, 12], "600 K": [0.011, 0.11, 1.1, 11], "900 K": [0.011, 0.1, 1.0, 10]}}, "fermi_level_below_the_valence_band_top_eV": {"300 K": [-0.16, -0.1, -0.04, 0.04], "600 K": [-0.37, -0.25, -0.13, 0.0], "900 K": [-0.6, -0.42, -0.24, -0.05]}, "conductivity_mass_in_electron_masses": {"300 K": [3.4, 3.4, 3.4, 3.2], "600 K": [3.3, 3.3, 3.3, 3.3], "900 K": [3.5, 3.5, 3.6, 3.6]}, "seebeck_mass_in_electron_masses": {"300 K": [7.0, 7.0, 6.9, 6.4], "600 K": [6.1, 6.1, 6.0, 5.8], "900 K": [5.7, 5.7, 5.7, 5.6]}, "highest_power_factor_over_relaxation_time_1e10_W_per_m_K2_s": {"300 K": 21, "600 K": 43, "900 K": 56}, "doping_at_that_power_factor_per_cm3": {"300 K": 1e+21, "600 K": 1e+21, "900 K": 1e+21}, "seebeck_coefficient_at_that_power_factor_microvolt_per_K": {"300 K": 155, "600 K": 223, "900 K": 267}, "gap_of_these_bands_eV": 1.99}, "structure": {"cell": {"a": 5.05, "c": 13.12}, "sites": [["Mo", "3a", 0, 0, 0], ["Te", "3b", 0, 0, 0.5], ["O", "18f", -0.0002, 0.3927, 0.2506]], "relaxed_in": "r²SCAN", "starting_structure": "a calculated one from the Alexandria database"}, "ground_state": {"method": "r²SCAN", "program": "dft", "energy_above_hull_meV_per_atom": 56, "magnetic_order": "none"}, "notes_on_the_results": {"notes": ["The bands have a gap of 1.99 eV, against a gap of 1.99 eV without spin–orbit coupling.", "Within 0.3 eV of their top, the valence bands have maxima at Γ (one valley, shared by 2 bands).", "The highest power factor is sought among the dopings of 10¹⁷ to 10²¹ per cm³ that give the coefficient the carriers' own sign, and leave the Fermi level within 0.5 eV of the gap. At 300, 600 and 900 K it is still rising at one of those limits."]}, "run_times": {"this_property": ["r²SCAN+SOC single point with band energies, 3 runs (8 atoms, 98 k-points): from 4 s (bands at 60 k-points) to 34 s (bands at 294 k-points) on 16 vCPUs, summing to 50 s.", "BoltzTraP2, band interpolation and Boltzmann transport (8 atoms, 11 bands, 388 irreducible k-points): 16 s on 4 vCPUs (AMD EPYC).", "BoltzTraP2, band interpolation and search for valleys (8 atoms, 11 bands, 388 irreducible k-points): 6 s on 4 vCPUs (AMD EPYC).", "Together these used 15 vCPU-minutes."]}}